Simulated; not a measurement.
{"formula": "HfS2", "space_group": "Fd-3m", "property": "point defect", "of": {"defect": "P on S's site"}, "method": {"name": "DD-RSH-CAM supercell at one k-point, with the atoms held where r²SCAN left them after a search in PBEsol, and corrected for its size", "program": "VASP 6.6.1, with our DFT code for the band gap and the permittivities, and pydefect 0.10.1 for the correction", "known_error": "Four deep acceptors' levels were 0.4 to 1.2 eV deeper than measured."}, "caution": "Some of these results are doubtful; see the notes after them.", "structure": {"origin_choice": 2, "cell": {"a": 10.359}, "sites": [["Hf", "16c", 0, 0, 0], ["S", "32e", 0.246, 0.246, 0.246]], "relaxed_in": "r²SCAN", "starting_structure": "a calculated one from the Alexandria database"}, "values": {"host_band_gap_eV": 1.67, "stable_charges": [3, -1], "further_charges_may_be_stable": true, "transition_levels": [{"charges": "+3/-1", "above_valence_band_eV": 1.02, "below_conduction_band_eV": 0.65}]}, "ground_state": {"method": "r²SCAN", "program": "our DFT code", "energy_above_hull_meV_per_atom": 9, "magnetic_order": "none"}, "notes_on_the_results": {"notes": ["Charges from +3 to −1 were calculated, in a supercell of 48 atoms whose images lie 10.4 Å apart. There, at one mean-value k-point, away from Γ, VASP relaxed 17 defect structures with PBEsol, and then, with r²SCAN, the best at each charge that the defect held. A relaxation stops, often at its first step in the second functional, once it is predicted to gain under 4 meV more in the first or 8 meV in the second, and that gain is counted. One that runs out of steps may have up to 50 meV left. The size correction (after Kumagai and Oba) uses a static permittivity of 34.", "VASP then ran DD-RSH-CAM on five of the defect's structures and on the perfect cell, with the atoms held. Those are the states that were stable in r²SCAN or might become so, and the hybrid hasn't tested any other charge. The valence-band top is the perfect cell's highest level, moved by r²SCAN's step from its k-point to the true top, and the gap of 1.7 eV is DD-RSH-CAM's by our DFT code. These values leave out spin–orbit coupling, which narrows the ground state's gap by 0.05 eV. DD-RSH-CAM's share of exact exchange falls from 100% at short range to 14% at long range, which is the inverse of the crystal's electronic permittivity, and is half way between at 0.4 Å. Where a band edge is made of d levels whose shell isn't full, DD-RSH-CAM's gap can be far too wide: by 1 to 3 eV in the monoxides from MnO to NiO (Liu et al., 2020, J. Phys.: Condens. Matter 32, 015502). In our tests it is 0.7 eV too wide in TiO₂, whose shell is empty, and in LiCoO₂, whose cobalt has no moment, it is 6.5 eV where HSE06 gives 4.2.", "As the Fermi level rises through the gap, the defect's charge goes from +3 to −1. (+3/−1) lies 1.02 eV above the valence-band top and 0.65 eV below the conduction-band bottom. It takes more than one electron at once (negative U), and there the charge +2 lies 0.41 eV higher, +1 lies 0.12 eV higher and 0 lies 0.14 eV higher.", "Counting from the valence-band top, the study from r²SCAN's energies, in HSE06's gap of 1.4 eV, has (+3/−1) at 0.75 eV. That puts (+3/−1) 0.68 eV below HSE06's conduction-band bottom.", "At a charge of −1, it has 3 Hf at 2.52 Å, where S had 3 Hf at 2.55 Å. At a charge of +3, it has 2 S at 2.12 to 2.19 Å and 2 Hf at 2.49 to 2.69 Å, where S had 3 Hf at 2.55 Å (of which 1 Hf is now 3.98 Å away), and lies 1.7 Å off the site, and one Hf atom has moved 1.1 Å away from the defect's site.", "No charge more positive than +3 was calculated, though it may reach one, so a level may be missing. Only the nearest neighbours are listed, so longer bonds may be left out.", "The remaining notes are on the crystal's structure and ground state.", "The crystal lies 9 meV per atom above another structure of this formula, one from the Materials Project in space group P-3m1.", "At its size, the gap in r²SCAN is typically 20 to 40% too narrow, by our tests, and can be under half the real one."]}, "run_times": {"this_property": ["Our DFT code, r²SCAN DFPT permittivity and Born charges with their ground state (12 atoms, 5×5×5 k-mesh, further k-points of its own for the field's response): 22 s on 16 vCPUs (AMD EPYC).", "Our DFT code, RPA@r²SCAN dielectric matrix at one q-point with its ground state (12 atoms, 4 k-points, 1,159 empty bands, 150 eV screening cutoff): 27 s on 16 vCPUs (AMD EPYC).", "Our DFT code, DD-RSH-CAM single point (12 atoms, 4×4×4 k-mesh): 45 s on 16 vCPUs (AMD EPYC).", "Our DFT code, HSE06 single point (12 atoms, 4×4×4 k-mesh): 33 s on 16 vCPUs (AMD EPYC).", "Our DFT code, r²SCAN single point with band energies (12 atoms, 4×4×4 k-mesh, bands at 4 k-points): 11 s on 4 vCPUs (AMD EPYC).", "Our DFT code, r²SCAN DFPT Γ-point phonons, permittivity and Born charges with their ground state (12 atoms, 5×5×5 k-mesh, further k-points of its own for the field's response): 56 s on 16 vCPUs (AMD EPYC).", "pydefect, finite-size charge corrections, 23 runs: 2 to 3 s each on 4 vCPUs, summing to 58 s.", "Its runs, timed or not, include those on the perfect crystal, and the semilocal search for the defect's structures."]}}